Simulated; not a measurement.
{"formula": "Ba3In8Ga3", "space_group": "C2/m", "property": "electric field gradients and quadrupole couplings", "method": {"name": "r²SCAN", "program": "dft", "known_error": "In our tests on 74 crystals, 83 quadrupole couplings of various elements lay typically 10% from the measured ones, and within 25% four times in five, though small ones can be far off."}, "notes": ["The gradients are for atoms at rest. Vzz is the tensor's principal value of largest size. A coupling is the size of eQVzz/h, for the isotope's tabulated quadrupole moment Q (Stone, IAEA, INDC(NDS)-0833, 2021). A site's number counts its element's sites in the structure's order.", "Spin–orbit coupling is left out, which can move the gradients at and beside In. In our tests it moved some heavy elements' by next to nothing, and Bi's in Bi₂Se₃ by over half."], "caution": "Some of these results are doubtful; see the notes after them.", "structure": {"cell": {"a": 18.268, "b": 4.867, "c": 11.218, "beta": 127.49}, "sites": [["Ba", "2a", 0, 0, 0], ["Ba", "4i", 0.3202, 0, 0.3219], ["In", "4i", 0.1443, 0, 0.8716], ["In", "4i", 0.1568, 0, 0.4217], ["In", "4i", 0.3356, 0, 0.9563], ["In", "4i", 0.4963, 0, 0.7124], ["Ga", "2c", 0, 0, 0.5], ["Ga", "4i", 0.3382, 0, 0.7106]], "relaxed_in": "r²SCAN", "starting_structure": "a calculated one from the Alexandria database"}, "values": {"sites": {"Ba1": {"Vzz_1e21_V_per_m2": 3.17, "asymmetry": 0.52, "isotope": "137Ba", "quadrupole_coupling_size_MHz": 18.1, "highest_NQR_line_MHz": 9.44}, "Ba2": {"Vzz_1e21_V_per_m2": 3.98, "asymmetry": 0.47, "isotope": "137Ba", "quadrupole_coupling_size_MHz": 22.7, "highest_NQR_line_MHz": 11.7}, "In1": {"Vzz_1e21_V_per_m2": -8.07, "asymmetry": 0.64, "isotope": "115In", "quadrupole_coupling_size_MHz": 151, "highest_NQR_line_MHz": 24.3}, "In2": {"Vzz_1e21_V_per_m2": -7.64, "asymmetry": 0.73, "isotope": "115In", "quadrupole_coupling_size_MHz": 143, "highest_NQR_line_MHz": 22.7}, "In3": {"Vzz_1e21_V_per_m2": 2.56, "asymmetry": 0.74, "isotope": "115In", "quadrupole_coupling_size_MHz": 47.8, "highest_NQR_line_MHz": 7.61}, "In4": {"Vzz_1e21_V_per_m2": -6.84, "asymmetry": 0.78, "isotope": "115In", "quadrupole_coupling_size_MHz": 128, "highest_NQR_line_MHz": 20.2}, "Ga1": {"Vzz_1e21_V_per_m2": -4.02, "asymmetry": 0.76, "Vzz_axis": "at 47° to its shortest bond (to In)", "isotope": "69Ga", "quadrupole_coupling_size_MHz": 16.6, "highest_NQR_line_MHz": 9.08}, "Ga2": {"Vzz_1e21_V_per_m2": 1.25, "asymmetry": 0.42, "Vzz_axis": "at 28° to its shortest bond (to In)", "isotope": "69Ga", "quadrupole_coupling_size_MHz": 5.18, "highest_NQR_line_MHz": 2.66}}}, "ground_state": {"method": "r²SCAN", "program": "dft", "energy_above_hull_meV_per_atom": 86, "magnetic_order": "none"}, "notes_on_the_results": {"notes": ["At Ga2, a coarser mesh of k-points changes the gradient by 8%.", "By Löwdin's projections, Ga1's p orbital along the axis of Vzz holds 0.63 electrons, and the two across it 0.53 each on average; Ga2's p orbital along the axis of Vzz holds 0.70 electrons, and the two across it 0.74 each on average. These counts move charge from anions to cations, so they compare only between sites with like neighbours, and to about 0.03 electron. In our tests an imbalance of under 0.2 electron followed the gradient poorly.", "At Ba1, Ba2, In1, In2, In3 and In4, a coarser mesh of k-points may change the gradient by up to a quarter, or by 0.04 × 10²¹ V/m² where it is small."]}, "run_times": {"this_property": ["r²SCAN single point with electric field gradients, 2 runs (14 atoms): 20 s (240 k-points) and 31 s (540 k-points) on 16 vCPUs (AMD EPYC).", "r²SCAN single point (14 atoms, 240 k-points): 25 s on 16 vCPUs (AMD EPYC).", "Together these used 20 vCPU-minutes."]}}